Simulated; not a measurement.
{"formula": "YAu2", "space_group": "I4/mmm", "property": "relaxed structure and ground state", "method": {"name": "PBE", "program": "dft", "in_general": "The crystal is relaxed with density functional theory in a plane-wave PAW code, using PBE, a GGA functional, with spin. DFT starts from a learned potential's guess (PET-MAD or PET-OMat) where that lies near the starting structure, and from the starting structure too where the guess goes far. A few collinear magnetic orders are tried wherever a moment survives, and the relaxation keeps the starting symmetry unless such an order lowers it. All this is at 0 K, for perfectly ordered crystals, without zero-point energy, spin–orbit coupling, a Hubbard U or long-range dispersion forces."}, "structure": {"cell": {"a": 3.751, "c": 9.071}, "sites": [["Y", "2a", 0, 0, 0], ["Au", "4e", 0, 0, 0.335]], "relaxed_in": "PBE", "starting_structure": "a calculated one from the Materials Project", "before_relaxation": {"space_group": "I4/mmm", "cell": {"a": 3.723, "c": 9.031}, "sites": [["Y", "2a", 0, 0, 0], ["Au", "4e", 0, 0, 0.3349]]}}, "values": {"volume_Å3_per_atom": 21.27, "density_g_per_cm3": 12.57, "formation_energy_eV_per_atom": -0.879, "band_gap_eV": 0.0, "magnetic_order": "none"}, "notes_on_the_results": {"notes": ["Relaxed YAu₂: space group I4/mmm, 3 atoms in the primitive cell, 21.27 Å³ per atom, 12.57 g/cm³", "Neighbours: Y has 10 Au (2 at 3.04 and 8 at 3.05 Å). Au has 5 Au (1 at 2.99 and 4 at 3.07 Å) and 5 Y (1 at 3.04 and 4 at 3.05 Å). The shortest Y–Y distance is 3.75 Å.", "Formation energy: −0.879 eV per atom, from hcp Y (space group P6_3/mmc) and fcc Au (space group Fm-3m).", "Magnetism: no moments. No lower state came from starting with parallel spins.", "Band gap (PBE): none, so it is a metal. The density of states at the Fermi level, averaged over about 0.1 eV, is 0.38 per eV per atom."]}, "run_times": {"this_calculation": ["PBE single point, 4 runs (3 atoms): from 3 s (147 k-points, spin-polarised) to 4 s (512 k-points, spin-polarised, light settings) on 4 vCPUs (AMD EPYC), summing to 14 s.", "PBE relaxation, 2 runs (3 atoms): 4 s (576 k-points, 5 steps) and 11 s (3,888 k-points, 4 steps) on 4 vCPUs (AMD EPYC).", "PBE single point with band energies (3 atoms, 864 k-points, bands at 278 k-points): 6 s on 4 vCPUs (AMD EPYC).", "Together these used 2.3 vCPU-minutes."]}}